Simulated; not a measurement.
{"formula": "RhGa3", "space_group": "P4_2/mnm", "property": "electron–phonon coupling and superconductivity", "method": {"name": "An attempt at harmonic phonons and their coupling to the electrons by linear response in r²SCAN, without spin–orbit coupling", "program": "dft", "known_error": "In our tests, several metals that have been made had an imaginary phonon in PBEsol, and of the 48 that didn't, three had one in r²SCAN."}, "structure": {"cell": {"a": 6.482, "c": 6.58}, "sites": [["Rh", "4f", 0.1597, 0.1597, 0], ["Ga", "4c", 0, 0.5, 0], ["Ga", "8j", 0.357, 0.357, 0.2489]], "relaxed_in": "r²SCAN", "starting_structure": "a calculated one from the Materials Project"}, "values": {"electron_phonon_coupling_lambda": null, "superconducting_temperature_K": null}, "ground_state": {"method": "r²SCAN", "program": "dft", "energy_above_hull_meV_per_atom": 16, "magnetic_order": "none"}, "notes_on_the_results": {"notes": ["No value is given. In r²SCAN it has an imaginary harmonic phonon, of 3.5i meV at q = (0.5, 0.5, 0) in the reciprocal axes of the cell that is given. The crystal may distort, or be held by its atoms' own motion, or the functional may be wrong. A mode this small can also come from too few k-points. Over the two modes of that frequency, Ga has 100% of the atoms' mean square displacement. That displacement is 54% along c and 46% in the plane of a and b. Of the mean square motion between Ga and its nearest neighbours (Rh and Ga), nearly all is across the bonds.", "The remaining notes are on the crystal's structure and ground state.", "Another structure of this formula, in space group Cmcm, lies 16 meV per atom below the crystal."]}, "run_times": {"this_property": ["r²SCAN single point, 2 runs (16 atoms): 7 s (36 k-points) and 20 s (320 k-points) on 4 vCPUs (AMD EPYC).", "r²SCAN relaxation (16 atoms, 128 k-points, 2 steps): 8 s on 16 vCPUs (AMD EPYC).", "r²SCAN DFPT electron–phonon coupling with its ground state, Boltzmann resistivity and Eliashberg equations, stopped early after an imaginary phonon (16 atoms, 108 k-points, 4-point q-mesh): 3.0 min on 60 vCPUs (Intel Xeon).", "Together these used 3.1 vCPU-hours."]}}